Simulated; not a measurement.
{"material": "amorphous Zn₃₀Sn₂₈In₂₄Ga₁₈ oxide", "nominal_atomic_percent": {"Ga": 7.23, "In": 9.64, "O": 59.84, "Sn": 11.24, "Zn": 12.05}, "how_its_cells_were_made": "The learned potential PET-MAD-S 1.6 cooled 6 melts of about 99 atoms (starting temperature 3400 to 3900 K) at 75 to 86 K/ps, with its pressure corrected to DFT's, to 45% of their starting temperature, and then to 300 K in a few ps. VASP, in r²SCAN+rVV10 without spin, then relaxed each glass's atoms and volume at 0 K. Springs kept the hot anions from pairing. So fast a quench leaves more disorder than a real glass has, and the composition may really crystallise or unmix.", "cell": "Number 1 of 6. One cell's values scatter about the glass's.", "atoms_in_the_cell": {"Ga": 7, "In": 9, "O": 58, "Sn": 11, "Zn": 12}, "structure": {"method": "A learned potential's quench, last relaxed in r²SCAN+rVV10 by our DFT code.", "cubic_cell_side_angstrom": 10.647, "positions_angstrom": {"Ga": [[2.82, 10.24, 3.4], [8.16, 10.59, 3.12], [8.33, 9.11, 0.77], [10.17, 6.59, 1.95], [6.04, 7.22, 6.4], [5.43, 10.5, 1.08], [5.83, 2.4, 3.98]], "In": [[6.58, 5.83, 10.25], [6.01, 10.28, 6.53], [3.55, 8.07, 0.26], [0.24, 6.15, 9.41], [1.36, 0.84, 0.55], [4.59, 2.98, 0.71], [8.41, 3.62, 2.88], [3.19, 8.25, 6.3], [0.88, 3.26, 7.42]], "O": [[10.24, 8.2, 9.97], [9.74, 9.54, 7.59], [6.8, 8.46, 7.56], [2.54, 8.66, 4.32], [1.36, 10.33, 2.27], [0.14, 0.54, 9.51], [7.48, 6.35, 5.72], [8.1, 10.01, 9.64], [2.42, 1.07, 4.43], [5.19, 8.55, 5.37], [9.12, 8.09, 2.23], [1.45, 8.14, 7.43], [6.63, 4.1, 3.87], [6.84, 9.59, 1.87], [4.13, 5.63, 4.34], [8.77, 3.15, 0.98], [1.58, 4.86, 3.14], [4.39, 3.06, 2.91], [4.47, 6.5, 7.04], [4.74, 3.42, 6.51], [2.93, 4.27, 0.48], [1.05, 7.49, 2.39], [10.17, 1.77, 7.01], [9.06, 0.13, 1.45], [9.97, 7.93, 4.97], [9.44, 6.67, 7.9], [3.88, 10.06, 7.18], [7.92, 2.15, 9.2], [2.35, 9.71, 9.94], [0.11, 4.04, 9.18], [5.01, 3.87, 9.36], [2.15, 6.76, 9.94], [10.44, 4.86, 6.31], [6.55, 6.99, 3.06], [2.52, 1.63, 7.82], [7.59, 3.36, 6.51], [5.47, 1.22, 8.08], [10.35, 5.41, 0.65], [2.42, 4.77, 7.88], [6.05, 1.53, 0.91], [2.07, 6.4, 5.51], [9.86, 10.6, 4.09], [9.89, 2.86, 4.16], [3.34, 1.4, 0.02], [3.93, 6.89, 2.06], [4.33, 9.88, 2.45], [9.29, 5.61, 3.34], [7.47, 1.61, 3.58], [7.53, 4.77, 8.78], [6.02, 4.63, 1.18], [7.92, 0.45, 6.57], [4.87, 9.64, 10.21], [7.75, 7.5, 10.46], [1.2, 2.4, 1.96], [7.58, 9.24, 4.4], [2.28, 3.38, 5.53], [4.78, 6.7, 9.87], [5.14, 1.09, 5.11]], "Sn": [[8.44, 8.23, 8.68], [5.4, 5.39, 2.87], [3.46, 4.97, 6.15], [9.04, 0.74, 8.32], [3.83, 0.36, 9.0], [6.32, 3.09, 8.01], [8.26, 7.28, 4.09], [3.45, 5.26, 9.49], [2.49, 6.7, 3.5], [3.49, 1.73, 6.09], [0.75, 9.33, 8.83]], "Zn": [[0.19, 4.56, 4.48], [7.95, 1.47, 0.52], [5.67, 8.74, 3.43], [0.15, 9.04, 3.24], [9.0, 3.78, 9.84], [8.53, 5.06, 6.9], [0.33, 1.37, 3.43], [0.24, 6.86, 6.35], [2.51, 3.05, 3.41], [8.76, 2.11, 5.61], [1.12, 4.19, 1.18], [9.21, 9.7, 5.69]]}}, "density": {"method": "The volume that VASP's r²SCAN+rVV10 gave after the learned potential's quench.", "known_error": "It was 4% from the measured density (root mean square) in 45 oxide glasses and dense films.", "g_per_cm3": 6.25}, "thermal_conductivity": {"method": "Calculated by the harmonic theory of Allen and Feldman, in r²SCAN+rVV10 without spin, by our plane-wave PAW DFT code. That relaxed the cell's atoms again at its volume, to 0.003 eV/Å, and found its force constants by perturbation theory, at 500 eV and Γ. They were interpolated to 4×4×4 wavevectors, with the long-ranged forces of the Born charges. A mode's diffusivity sums its couplings to the others by the heat flux, and we gave that sum's delta function a Gaussian's standard deviation of 1 meV, which is four spacings of the lower half of the modes. The modes have Bose–Einstein statistics, and the structure is frozen at every temperature. Anharmonicity, the long free paths of sound waves, any electrons' heat and a film's interfaces are left out.", "known_error": "It usually reads low, and it failed its check on films. For about 55 bulk oxide glasses at room temperature, it gave a median 0.8 of the measured value, and 0.65 to 1.1 for eight in ten. About a quarter of those were measured as diffusivities, which we multiplied by our own heat capacities. For 19 oxide and nitride films the median was 0.8 too, but that range was 0.5 to 1.6, and it predicted the changes between one laboratory's films no better than assuming none. In–Zn and In–Ga–Zn oxides read 0.45 to 0.75, and no oxide of Hf or Zr could be checked. Other temperatures are nearly unchecked, and the cold values can be much lower still, as Si₃N₄'s was at 100 K.", "cautions": ["Some of these results are doubtful; see the notes after them."], "at_300_k_w_per_m_k": 0.779, "along_x_y_and_z_at_300_k_w_per_m_k": [0.757, 0.818, 0.763], "by_temperature_w_per_m_k": {"100 K": 0.445, "150 K": 0.582, "200 K": 0.674, "250 K": 0.736, "300 K": 0.779, "400 K": 0.831, "500 K": 0.86, "600 K": 0.876}, "notes_on_the_results": {"cautions": ["In this cell, the Bragg reflections are near or over our limit for a glass, so there may be some crystalline order."]}}, "dielectric_response": {"method": "Perturbation theory in r²SCAN+rVV10 by our DFT code, on a shifted 2×2×2 mesh, with the ions' part from the harmonic modes at Γ. One soft mode can dominate that part in a cell.", "known_error": "These weren't themselves checked against measurements. In 356 oxide cells both constants were a median 2% above those of a method in VASP, whose static constant erred by about 25% against measured oxides. That one was 1.6 to 1.8 times too high for five of nine films with much La or Zr, and only 0.4 to 0.6 of the four highest measured constants, those of Nb₂O₅, SrTa₂O₆, LaLuO₃ and a bismuth borate.", "electronic_dielectric_constant": 4.18, "static_dielectric_constant": 14.3, "mean_born_charges_e": {"Ga": 2.91, "In": 3.31, "O": -2.07, "Sn": 3.93, "Zn": 2.22}}, "run_times": ["r²SCAN+rVV10 relaxation, perturbation theory with a field and Allen–Feldman sums in our DFT code (97 atoms): 727 s on 16 vCPUs (AMD EPYC)."]}